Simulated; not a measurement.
{"formula": "MgZrRhPt", "space_group": "F-43m", "property": "orbital make-up of the electronic states", "method": {"name": "r²SCAN, with Löwdin's projections of the states", "program": "our DFT code", "known_error": "In our tests on 61 crystals, our DFT code and VASP agreed within 0.05 eV on a centre and 1 point on a share nine times in ten, but another choice of orbitals often changes a share by 10 to 60% of itself, and typically moves a centre by 0.1 eV, or by 0.3 for an early metal's d and 0.7 for a metal's p."}, "notes": ["Our DFT code projects the states on free atoms' orbitals, made orthogonal by Löwdin's method, and our own script averages over energy, so counts and shares are approximate.", "A shell's centre is the mean energy of the middle 80% of its filled states, over all its element's atoms, and its marks are the means around their 10% and 90% points. Its count includes its share of the bonds, so a formally empty shell has one too.", "Energies are from the Fermi level, and states are counted down to −12 eV, or −17 for Zr 4d. A shell may have gaps between its marks, so its centre is a mean and needn't be a level. Weight in a distant band can pull a mark far out, and the centre too.", "Densities of states are of both spins, and are converged to about 5%, except beside narrow peaks and in dips. Those at the Fermi level are averaged over about 0.1 eV, so beside a steep edge they take in its tail.", "The rest of the states lies in shells that aren't named, such as most elements' outer s, or in no orbital, as between the atoms. Most metals' empty p shells aren't projected on, so their neighbours' counts and shares take in part of that weight.", "These states are calculated without spin–orbit coupling, which would split Pt 5d."], "values": {"filled_shells": {"Zr 4d": {"electrons_per_atom": 3.0, "centre_eV": -3.26, "lower_mark_eV": -5.3, "upper_mark_eV": -0.7}, "Rh 4d": {"electrons_per_atom": 8.6, "centre_eV": -2.69, "lower_mark_eV": -4.5, "upper_mark_eV": -1.4}, "Pt 5d": {"electrons_per_atom": 9.0, "centre_eV": -4.13, "lower_mark_eV": -5.1, "upper_mark_eV": -2.3}}, "states_at_the_fermi_level_per_eV_per_atom": 0.62, "mean_states_per_eV_per_atom_in_ranges_from_the_fermi_level": {"−1.5 to 0 eV": 0.41, "−0.3 to 0 eV": 0.68, "0 to 0.3 eV": 0.59, "0 to 1.5 eV": 0.58}, "shares_at_the_fermi_level_percent": {"Rh 4d": 30, "Zr 4d": 25, "Pt 5d": 16, "the rest": 29}, "states_at_the_fermi_level_per_eV_per_atom_of_its_element": {"Zr 4d": 0.61, "Rh 4d": 0.76, "Pt 5d": 0.39}}, "structure": {"cell": {"a": 6.443}, "sites": [["Mg", "4a", 0, 0, 0], ["Zr", "4b", 0.5, 0.5, 0.5], ["Rh", "4c", 0.25, 0.25, 0.25], ["Pt", "4d", 0.75, 0.75, 0.75]], "relaxed_in": "r²SCAN", "starting_structure": "a calculated one from the Alexandria database"}, "ground_state": {"method": "r²SCAN", "program": "our DFT code", "energy_above_hull_meV_per_atom": 37, "magnetic_order": "none"}, "notes_on_the_results": {"notes": ["Within 1.5 eV of the Fermi level the density of states, per eV and atom and averaged over about 0.1 eV, is highest (0.74) at +1.05 eV. Within 1.5 eV of the Fermi level it is lowest (0.15) at −0.60 eV."]}, "run_times": {"this_property": ["Our DFT code, r²SCAN single point with density of states (4 atoms, 10×10×10 k-mesh, 18×18×18 k-mesh for the density of states): 25 s on 4 vCPUs (AMD EPYC)."]}}